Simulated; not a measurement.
{"formula": "La2O3", "space_group": "Ia-3", "property": "vacancy", "of": {"defect": "La vacancy", "site": ["La", "24d", 0.2789, 0, 0.25], "charge": 0}, "method": {"name": "r²SCAN supercell, relaxed in a fixed cell", "program": "dft", "known_error": "In 25 pure metals the vacancy's energy was 0.3 eV from the measured one on average and up to 1.1 eV off, and five vacancies other than O's in compounds with a gap were 0.2 to 1.1 eV too low; no alloy or metallic compound was checked, and of magnetic compounds only two oxides, whose O vacancies were 0.3 and 0.9 eV too high."}, "notes": ["It is in a supercell of 80 atoms that repeats every 11.4 Å.", "In the compound the chemical potential of La is at most its element's, and wherever it is lower, the vacancy costs less by as much.", "Only the neutral defect was calculated, though in a crystal with a gap a charged one may cost less.", "An element's sites are numbered in the order in which the structure lists them.", "The remaining notes are on the crystal's structure and ground state.", "The gap in r²SCAN is typically 20 to 30% too narrow, by our tests."], "caution": "Some of these results are doubtful; see the notes after them.", "structure": {"cell": {"a": 11.379}, "sites": [["La", "8a", 0, 0, 0], ["La", "24d", 0.2789, 0, 0.25], ["O", "48e", 0.102, 0.1393, 0.6285]], "relaxed_in": "r²SCAN", "starting_structure": "a calculated one from the Materials Project"}, "values": {"formation_energy_with_its_atom_put_in_its_element_eV": 12.54, "the_same_with_no_atom_moved_eV": 15.08, "element_as": "double hcp La (space group P6_3/mmc)", "change_of_net_moment_muB": 1.0}, "ground_state": {"method": "r²SCAN", "program": "dft", "energy_above_hull_meV_per_atom": 0, "magnetic_order": "none"}, "notes_on_the_results": {"notes": ["Of the sites that DFT relaxed, the cheapest is La2.", "Relaxing moves the nearest atoms: 6 O by between 0.31 Å inwards and 0.45 Å outwards. That counts only the distance from the site, and the whole move is up to 1.09 Å. The distances that shorten by 0.4 Å or more, to under 3.6 Å, are 1 O–O from 3.43 to 1.33 Å and 4 O–O from 3.77 to 3.28 Å.", "The crystal's gap in r²SCAN is 3.88 eV, and the vacancy leaves 1.0 empty states in it, about 1.3 eV above the valence band. Its filled levels lie up to about 0.2 eV above the valence band.", "Many real oxides, nitrides and halides trap a hole on one or two anions beside a cation's vacancy, and a functional without exact exchange tends to spread it. So such a vacancy's empty levels may lie much deeper in the gap, and nothing here shows that it is a shallow acceptor.", "A learned potential (PET-OMat) gave DFT its first guesses. It also pushed the atoms around this vacancy to look for other minima, and the lowest that it reached in that way led DFT to the form that counts. Such a search can miss a still lower one. Six further starting structures for DFT had a new bond between two of the vacancy's anions. Those gave no clearly lower form. Also relaxed: La1 from a starting structure with bonded anions, 0.35 eV higher (its largest move is O's 2.40 Å and its shortest new contact is O–O at 1.33 Å); La1 from a pushed guess, 0.38 eV higher (its largest move is O's 1.59 Å and its shortest new contact is O–O at 1.33 Å); La1 from a starting structure with bonded anions, 0.41 eV higher (its largest move is O's 1.39 Å and its shortest new contact is O–O at 1.33 Å); La2 from a starting structure with bonded anions, 0.55 eV higher; La2 from a starting structure with bonded anions, 0.68 eV higher; La2 from a starting structure with bonded anions, 0.74 eV higher; La1 from its first guess, 1.43 eV higher; La2 from its first guess, 1.64 eV higher."]}, "run_times": {"this_property": ["The learned potential PET-OMat, relaxations of a supercell with a vacancy (79 atoms, 2 defect positions): 59 s on 16 vCPUs (AMD EPYC).", "r²SCAN relaxation in a fixed cell, 25 runs (4 k-points): from 17 s (79 atoms, 6 steps) to 2.5 min (79 atoms, spin-polarised, 6 steps) on 16 vCPUs, summing to 25 min.", "r²SCAN single point, 32 runs: from 14 s (40 atoms, 54 k-points) to 2.2 min (79 atoms, 3×3×3 k-mesh, spin-polarised) on 16 vCPUs, summing to 24 min.", "r²SCAN single point (40 atoms, 2×2×2 k-mesh): 16 s on 4 vCPUs (AMD EPYC).", "Together these used 14 vCPU-hours.", "Its runs, timed or not, include those on the perfect crystal, but not any shared ones behind its element's energy."]}}